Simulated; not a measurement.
{"material": "amorphous Sn₀.₆Hf₀.₄O₁.₄₅N₀.₃₆ on GaN", "family": "amorphous insulators on GaN and silicon carbide", "design": {"channel": "GaN", "host": "Sn", "guest": "Hf", "share": 0.4, "nitrogen": 0.2}, "what": "one cell of amorphous Sn₀.₆Hf₀.₄O₁.₄₅N₀.₃₆", "formula": "Hf15Sn23N14O55", "method": "Quenched from the melt with the learned potential PET-MAD, which also gave the vibrations, and relaxed with its cell in r²SCAN (our DFT code). The gap with vibrations is from one snapshot, so its difference from the gap at rest is noisy. A gap is at Γ. It passes over one filled level for every 20 anions, and up to as many empty ones that are spread over fewer than ten atoms. The optical permittivity is from r²SCAN in VASP.", "check_against_measurements": {"summary": "Barriers for holes were compared with 18 photoemission values from three groups, mostly of simple oxides on GaN. A change of insulator within one group's values was 0.63 eV off, against 1.03 eV for predicting no change, but among the metal oxides alone it was hardly better than predicting no change. Barriers for electrons failed the same check (1.6 eV off, no better than no change), and oxynitrides, the interface's own dipole and the other properties are unchecked.", "properties": {"barrier for holes": {"bar": "missed, with an error in a change of 0.63 eV, where 0.5 was allowed and predicting no change gives 1.03", "least_change_taken_as_resolved": "0.65 eV"}}, "failed": {"barrier for electrons": "an error in a change of 1.63 eV, against a bar of 0.50 and 1.60 for predicting no change"}}, "caveats": ["By our own rule, a cell is partly crystallised if its cations' strongest Bragg peak is over half a perfect crystal's. Glassy ones have 0.15 to 0.4 of it, and some lie between.", "The hybrid's gaps of these glasses can miss those of real films by about 2 eV either way. Silica's is 9.9 eV against a measured 8.9 (Afanas'ev and Stesmans, 2000), and MgO's barriers on GaN are 2.3 eV for holes and 0.1 for electrons, against a measured 1.2 and 2.8 (Supardan and colleagues, 2019)."], "caution": "Some of these results are doubtful; see the notes after them.", "quench_ps": 13.8, "partly_crystallised": false, "density_g_cm3": 7.528, "optical_permittivity_zz": 4.842, "gap_ev": {"r2scan": 1.832, "hse06": 2.678, "dielectric_dependent_pbe0": 3.05, "dielectric_dependent_pbe0_with_vibrations": 2.909}, "cations": {"Hf": {"anions_around": 6.733, "median_bond_angstrom": 2.163}, "Sn": {"anions_around": 5.348, "median_bond_angstrom": 2.079}}, "largest_force_left_ev_angstrom": 0.035, "structure_from_learned_potential": {"lattice_angstrom": [[11.352, 0.0, 0.0], [0.0, 11.352, 0.0], [0.0, 0.0, 11.352]], "sites_fractional": [["O", 0.2259, 0.4989, 0.0123], ["O", 0.5442, 0.5686, 0.0115], ["O", 0.0481, 0.3722, 0.4697], ["O", 0.935, 0.9491, 0.1254], ["N", 0.1643, 0.9392, 0.04], ["O", 0.2714, 0.7658, 0.8341], ["Sn", 0.2147, 0.5567, 0.1793], ["Sn", 0.0363, 0.8006, 0.0451], ["Sn", 0.2809, 0.5947, 0.8771], ["O", 0.0231, 0.1513, 0.3144], ["Sn", 0.8705, 0.7034, 0.5674], ["O", 0.264, 0.1171, 0.8505], ["N", 0.2531, 0.3506, 0.6824], ["Sn", 0.6988, 0.619, 0.3681], ["Sn", 0.1315, 0.471, 0.6036], ["O", 0.7262, 0.0843, 0.3273], ["Hf", 0.6085, 0.5338, 0.8483], ["O", 0.1626, 0.7285, 0.1549], ["O", 0.9373, 0.6661, 0.7387], ["O", 0.7811, 0.763, 0.432], ["Hf", 0.8124, 0.025, 0.9991], ["Hf", 0.0424, 0.0011, 0.5774], ["Sn", 0.9346, 0.2497, 0.7741], ["O", 0.6669, 0.915, 0.0913], ["N", 0.1865, 0.1299, 0.5097], ["N", 0.724, 0.4157, 0.1258], ["Sn", 0.4019, 0.5515, 0.3945], ["O", 0.2328, 0.7524, 0.5963], ["O", 0.499, 0.7983, 0.6457], ["N", 0.1773, 0.9398, 0.7112], ["Hf", 0.9758, 0.5282, 0.8586], ["O", 0.7537, 0.9245, 0.8688], ["O", 0.5867, 0.4214, 0.6928], ["O", 0.3053, 0.2965, 0.3219], ["Sn", 0.5159, 0.8449, 0.4586], ["N", 0.43, 0.5461, 0.7994], ["Hf", 0.1125, 0.0124, 0.8705], ["N", 0.9174, 0.2267, 0.1263], ["O", 0.8673, 0.7298, 0.0375], ["Hf", 0.1584, 0.7375, 0.4452], ["N", 0.0511, 0.129, 0.7247], ["O", 0.8533, 0.5616, 0.3021], ["O", 0.6998, 0.1409, 0.078], ["Sn", 0.8505, 0.2102, 0.2888], ["Sn", 0.7825, 0.298, 0.0078], ["Hf", 0.0993, 0.7611, 0.7441], ["Hf", 0.6305, 0.9057, 0.7198], ["O", 0.673, 0.6651, 0.1851], ["O", 0.5086, 0.9335, 0.3041], ["O", 0.295, 0.5377, 0.5488], ["Sn", 0.1472, 0.2626, 0.3773], ["O", 0.7868, 0.1782, 0.8706], ["Sn", 0.4085, 0.4389, 0.6574], ["Sn", 0.349, 0.2023, 0.1759], ["O", 0.4377, 0.3196, 0.0785], ["O", 0.7785, 0.5476, 0.5345], ["O", 0.8927, 0.0654, 0.5285], ["O", 0.6601, 0.3659, 0.8902], ["N", 0.9724, 0.4205, 0.6888], ["O", 0.5183, 0.1986, 0.2772], ["O", 0.7985, 0.5678, 0.8761], ["O", 0.1071, 0.9108, 0.4312], ["Sn", 0.5414, 0.4463, 0.1384], ["Hf", 0.5949, 0.0434, 0.2], ["O", 0.1472, 0.5697, 0.7558], ["O", 0.2918, 0.8307, 0.3334], ["O", 0.4236, 0.7885, 0.0836], ["O", 0.5881, 0.4646, 0.3163], ["Sn", 0.0695, 0.0754, 0.1406], ["O", 0.0792, 0.6752, 0.9195], ["Hf", 0.6381, 0.2521, 0.7456], ["Sn", 0.2655, 0.9985, 0.4082], ["O", 0.6375, 0.7283, 0.886], ["O", 0.6774, 0.0736, 0.7018], ["Sn", 0.0501, 0.3489, 0.076], ["O", 0.98, 0.089, 0.9543], ["N", 0.9538, 0.3524, 0.9193], ["O", 0.6411, 0.9433, 0.534], ["O", 0.4592, 0.4069, 0.4863], ["Sn", 0.4274, 0.0881, 0.9139], ["O", 0.7522, 0.7782, 0.687], ["N", 0.4269, 0.0529, 0.087], ["Hf", 0.8192, 0.7539, 0.8536], ["O", 0.9887, 0.8343, 0.6096], ["Sn", 0.8676, 0.3948, 0.5393], ["O", 0.9798, 0.5206, 0.0592], ["O", 0.1188, 0.4123, 0.2261], ["O", 0.0389, 0.6226, 0.5197], ["O", 0.2295, 0.6028, 0.3501], ["O", 0.3844, 0.9519, 0.5288], ["Sn", 0.8248, 0.5689, 0.1318], ["Hf", 0.3023, 0.8879, 0.1583], ["Sn", 0.2219, 0.1805, 0.6832], ["Hf", 0.7256, 0.1016, 0.5266], ["O", 0.4679, 0.9505, 0.8089], ["Hf", 0.5892, 0.7552, 0.0584], ["N", 0.2454, 0.057, 0.2423], ["O", 0.8013, 0.2614, 0.6503], ["O", 0.9914, 0.8659, 0.8623], ["O", 0.585, 0.2182, 0.5558], ["O", 0.391, 0.5276, 0.2151], ["O", 0.1738, 0.2167, 0.0832], ["Hf", 0.5795, 0.3044, 0.4034], ["O", 0.4823, 0.2068, 0.805], ["Sn", 0.3441, 0.8649, 0.6965], ["N", 0.5309, 0.6731, 0.4186], ["N", 0.7716, 0.294, 0.4224]]}, "structure_after_r2scan": {"lattice_angstrom": [[10.839, -0.283, -0.413], [-0.283, 11.558, 0.12], [-0.413, 0.12, 11.441]], "sites_fractional": [["O", 0.206, 0.5179, 0.998], ["O", 0.4867, 0.5805, 0.001], ["O", 0.0479, 0.3721, 0.4713], ["O", 0.9339, 0.9505, 0.1283], ["N", 0.1731, 0.942, 0.0456], ["O", 0.2858, 0.7638, 0.8432], ["Sn", 0.1834, 0.5609, 0.1702], ["Sn", 0.0375, 0.8098, 0.0476], ["Sn", 0.321, 0.5966, 0.8862], ["O", 0.0386, 0.1583, 0.3075], ["Sn", 0.8674, 0.7004, 0.5694], ["O", 0.2659, 0.1361, 0.8774], ["N", 0.2625, 0.3562, 0.6646], ["Sn", 0.6952, 0.6152, 0.3618], ["Sn", 0.1323, 0.4786, 0.6096], ["O", 0.7393, 0.0705, 0.3227], ["Hf", 0.6188, 0.5119, 0.8697], ["O", 0.1699, 0.7378, 0.1562], ["O", 0.9435, 0.659, 0.7314], ["O", 0.7947, 0.7567, 0.4199], ["Hf", 0.8062, 0.0249, 0.9924], ["Hf", 0.0449, 0.0069, 0.582], ["Sn", 0.9384, 0.2494, 0.7815], ["O", 0.6741, 0.9147, 0.0907], ["N", 0.1957, 0.137, 0.5197], ["N", 0.6925, 0.4571, 0.0562], ["Sn", 0.3799, 0.5704, 0.391], ["O", 0.2282, 0.7622, 0.609], ["O", 0.4967, 0.7971, 0.6438], ["N", 0.1927, 0.9538, 0.7246], ["Hf", 0.9979, 0.5216, 0.8595], ["O", 0.7575, 0.911, 0.8686], ["O", 0.6009, 0.4142, 0.6936], ["O", 0.3392, 0.2731, 0.3378], ["Sn", 0.5003, 0.8417, 0.4515], ["N", 0.4502, 0.5515, 0.7849], ["Hf", 0.1137, 0.0214, 0.8758], ["N", 0.8858, 0.2528, 0.1397], ["O", 0.8635, 0.7301, 0.0495], ["Hf", 0.1537, 0.7403, 0.4521], ["N", 0.0549, 0.1346, 0.729], ["O", 0.8489, 0.5532, 0.2983], ["O", 0.6798, 0.1319, 0.0566], ["Sn", 0.8589, 0.2068, 0.3046], ["Sn", 0.7575, 0.2954, 0.0071], ["Hf", 0.1058, 0.7649, 0.7534], ["Hf", 0.6417, 0.9023, 0.7101], ["O", 0.6565, 0.6575, 0.1796], ["O", 0.4966, 0.9228, 0.2856], ["O", 0.2915, 0.5593, 0.5464], ["Sn", 0.1653, 0.2758, 0.3912], ["O", 0.78, 0.1785, 0.8667], ["Sn", 0.4209, 0.4542, 0.645], ["Sn", 0.3564, 0.1936, 0.1741], ["O", 0.4255, 0.3286, 0.0869], ["O", 0.771, 0.5417, 0.5257], ["O", 0.8972, 0.0816, 0.5207], ["O", 0.615, 0.3268, 0.8888], ["N", 0.9749, 0.4187, 0.6921], ["O", 0.5317, 0.1842, 0.2702], ["O", 0.8119, 0.5539, 0.8663], ["O", 0.1086, 0.9133, 0.438], ["Sn", 0.5195, 0.4709, 0.1372], ["Hf", 0.6021, 0.0355, 0.1956], ["O", 0.1597, 0.5757, 0.766], ["O", 0.3078, 0.8204, 0.3641], ["O", 0.4243, 0.7945, 0.0766], ["O", 0.5952, 0.4562, 0.3033], ["Sn", 0.0861, 0.0607, 0.1509], ["O", 0.0447, 0.6855, 0.9221], ["Hf", 0.6268, 0.2409, 0.7316], ["Sn", 0.2676, 0.0115, 0.4215], ["O", 0.6532, 0.7003, 0.9001], ["O", 0.6784, 0.0703, 0.6891], ["Sn", 0.0434, 0.3353, 0.0899], ["O", 0.9811, 0.0931, 0.9639], ["N", 0.9541, 0.3535, 0.9273], ["O", 0.6481, 0.9367, 0.5216], ["O", 0.4558, 0.4307, 0.476], ["Sn", 0.4372, 0.0811, 0.9121], ["O", 0.7542, 0.7714, 0.688], ["N", 0.427, 0.0533, 0.0844], ["Hf", 0.8335, 0.7383, 0.8535], ["O", 0.9888, 0.8402, 0.6136], ["Sn", 0.8589, 0.3915, 0.5393], ["O", 0.9983, 0.5197, 0.0924], ["O", 0.1409, 0.3929, 0.2364], ["O", 0.0339, 0.6224, 0.5237], ["O", 0.1979, 0.6055, 0.3433], ["O", 0.3991, 0.9638, 0.5363], ["Sn", 0.8263, 0.571, 0.13], ["Hf", 0.3218, 0.88, 0.1741], ["Sn", 0.2467, 0.1862, 0.6974], ["Hf", 0.7195, 0.1055, 0.5191], ["O", 0.4897, 0.9434, 0.8218], ["Hf", 0.5932, 0.7587, 0.0499], ["N", 0.2584, 0.0443, 0.2501], ["O", 0.7949, 0.2588, 0.6495], ["O", 0.9944, 0.8726, 0.8559], ["O", 0.5686, 0.2167, 0.5434], ["O", 0.3702, 0.5385, 0.216], ["O", 0.1715, 0.2108, 0.0953], ["Hf", 0.5454, 0.3057, 0.3947], ["O", 0.451, 0.1725, 0.7578], ["Sn", 0.3521, 0.871, 0.7029], ["N", 0.531, 0.6765, 0.4132], ["N", 0.7596, 0.2852, 0.4191]]}, "notes_on_the_results": {"known_limit": "Against 12 measured cases on GaN and SiC, ten of this method's conduction edges were within about 0.8 eV, as often high as low. MgO's was about 3 eV too low, and that of an oxide of Al and Ti 1.5 eV too high. So a change in the barrier for electrons between insulators was no better than predicting none. "}, "run_times": ["r²SCAN and HSE06 on the channel's crystal in our DFT code (4 atoms): 11 s on 16 vCPUs (Intel Xeon).", "melt, quench and vibrations of the glass with PET-MAD, 6 runs (107 atoms): 2,401 to 2,571 s each on 4 vCPUs (AMD EPYC).", "r²SCAN relaxation of the glass in our DFT code, 6 runs (107 atoms): 187 to 703 s each on 16 vCPUs (Intel Xeon).", "levels of the glass in our DFT code, once with HSE06 and twice with dielectric-dependent PBE0, 6 runs (107 atoms): 375 to 945 s each on 16 vCPUs (AMD EPYC, Intel Xeon).", "melt and quench of the insulator on the channel with PET-MAD, 10 runs (289 atoms): 753 to 5,205 s each on 16 vCPUs (AMD EPYC, Intel Xeon).", "r²SCAN relaxation of the stack in our DFT code, 10 runs (379 atoms): 431 to 2,331 s each on 16 vCPUs (AMD EPYC, Intel Xeon)."]}